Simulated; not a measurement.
{"formula": "Ni3Au2Ga8", "space_group": "Cmmm", "property": "orbital make-up of the electronic states", "method": {"name": "r²SCAN, with Löwdin's projections of the states", "program": "our DFT code", "known_error": "In our tests on 61 crystals, our DFT code and VASP agreed within 0.05 eV on a centre and 1 point on a share nine times in ten, but another choice of orbitals often changes a share by 10 to 60% of itself, and typically moves a centre by 0.1 eV, or by 0.3 for an early metal's d and 0.7 for a metal's p."}, "notes": ["Our DFT code projects the states on free atoms' orbitals, made orthogonal by Löwdin's method, and our own script averages over energy, so counts and shares are approximate.", "A shell's centre is the mean energy of the middle 80% of its filled states, over all its element's atoms, and its marks are the means around their 10% and 90% points. Its count includes its share of the bonds, so a formally empty shell has one too.", "Energies are from the Fermi level, and states are counted down to −12 eV, or −17 for Ga 4s and Ga 4p. A shell may have gaps between its marks, so its centre is a mean and needn't be a level. Weight in a distant band can pull a mark far out, and the centre too.", "Densities of states are of both spins, and are converged to about 5%, except beside narrow peaks and in dips. Those at the Fermi level are averaged over about 0.1 eV, so beside a steep edge they take in its tail.", "The rest of the states lies in shells that aren't named, such as most elements' outer s, or in no orbital, as between the atoms. Most metals' empty p shells aren't projected on, so their neighbours' counts and shares take in part of that weight.", "These states are calculated without spin–orbit coupling, which would split Au 5d."], "values": {"filled_shells": {"Ni 3d": {"electrons_per_atom": 8.9, "centre_eV": -2.39, "lower_mark_eV": -4.0, "upper_mark_eV": -1.2}, "Au 5d": {"electrons_per_atom": 9.5, "centre_eV": -5.69, "lower_mark_eV": -7.1, "upper_mark_eV": -4.1}, "Ga 4s": {"electrons_per_atom": 1.1, "centre_eV": -7.13, "lower_mark_eV": -10.5, "upper_mark_eV": -2.3}, "Ga 4p": {"electrons_per_atom": 2.2, "centre_eV": -4.3, "lower_mark_eV": -9.0, "upper_mark_eV": -0.9}}, "states_at_the_fermi_level_per_eV_per_atom": 0.34, "mean_states_per_eV_per_atom_in_ranges_from_the_fermi_level": {"−1.5 to 0 eV": 0.42, "−0.3 to 0 eV": 0.31, "0 to 0.3 eV": 0.34, "0 to 1.5 eV": 0.31}, "shares_at_the_fermi_level_percent": {"Ga 4p": 46, "Ni 3d": 32, "Ga 4s": 12, "Au 5d": 3, "the rest": 6}, "states_at_the_fermi_level_per_eV_per_atom_of_its_element": {"Ni 3d": 0.46, "Au 5d": 0.074, "Ga 4s": 0.067, "Ga 4p": 0.25}}, "structure": {"cell": {"a": 7.894, "b": 13.109, "c": 3.927}, "sites": [["Ni", "2a", 0, 0, 0], ["Ni", "4h", 0.2356, 0, 0.5], ["Au", "4i", 0, 0.2582, 0], ["Ga", "4j", 0, 0.1233, 0.5], ["Ga", "4j", 0, 0.3979, 0.5], ["Ga", "8p", 0.2491, 0.3861, 0]], "relaxed_in": "r²SCAN", "starting_structure": "a calculated one from the Alexandria database"}, "ground_state": {"method": "r²SCAN", "program": "our DFT code", "energy_above_hull_meV_per_atom": 73, "magnetic_order": "none"}, "notes_on_the_results": {"notes": ["Within 1.5 eV of the Fermi level the density of states, per eV and atom and averaged over about 0.1 eV, is highest (0.77) at the lower end of that range. Within 1.5 eV of the Fermi level it is lowest (0.29) at +0.90 eV."]}, "run_times": {"this_property": ["Our DFT code, r²SCAN single point with density of states (13 atoms, 324 k-points, 1,700-point k-mesh for the density of states): 34 s on 16 vCPUs (AMD EPYC)."]}}